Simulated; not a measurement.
{"formula": "Cu2HgSiTe2Se2", "space_group": "Fmm2", "property": "dielectric response", "method": {"name": "r²SCAN perturbation theory for the field, and r²SCAN+rVV10 finite displacements for the vibrations, at 0 K", "program": "dft", "known_error": "In our tests against measurements, in r²SCAN, electronic permittivities were typically 5% off (81 crystals)."}, "notes": ["The remaining notes are on the crystal's structure and ground state.", "r²SCAN+rVV10 puts Cu's and Ag's filled d levels too high, so such a compound's gap is typically 0.6 to 1.1 eV too narrow, and can close.", "With spin–orbit coupling a gap in r²SCAN+rVV10 is usually too narrow, so it needn't be nearer the real one than the gap without."], "caution": "Some of these results are doubtful; see the notes after them.", "values": {"static_permittivity": null, "electronic_permittivity": null, "ionic_permittivity": null, "refractive_index": null, "principal_refractive_indices": null, "birefringence": null, "reflectance_below_the_gap": null, "electronic_polarisability_Å3_per_formula_unit": null, "static_permittivity_tensor": null, "electronic_permittivity_tensor": null, "born_charges_e": null, "infrared_active_frequencies_cm-1": null, "permittivity_that_each_adds": null, "other_optical_frequencies_cm-1": null, "highest_polar_longitudinal_frequency_cm-1": null}, "structure": {"cell": {"a": 8.385, "b": 8.45, "c": 11.228}, "sites": [["Cu", "8b", 0.25, 0.25, 0], ["Hg", "4a", 0, 0, 0.2388], ["Si", "4a", 0, 0, 0.7257], ["Te", "8c", 0, 0.2257, 0.873], ["Se", "8d", 0.2225, 0, 0.6039]], "relaxed_in": "r²SCAN+rVV10", "starting_structure": "a calculated one from the Open Quantum Materials Database"}, "ground_state": {"method": "r²SCAN+rVV10", "program": "dft", "energy_above_hull_meV_per_atom": 37, "magnetic_order": "none"}, "notes_on_the_results": {"notes": ["The numbers that follow are only as calculated, and are too unsure to count as results. In r²SCAN+rVV10 the least direct gap is only 0.28 eV, under our limit of 0.3 eV, below which the response to a field may not be converged.", "Electronic permittivity ε∞, with the ions held: 11.74 along a, 15.11 along b and 11.78 along c, with a mean of 12.88. Well below the gap and above the vibrations, the mean gives a refractive index of 3.588, and the birefringence is 0.461. The least direct gap is only 0.28 eV in r²SCAN+rVV10, whose gaps are usually too narrow, so the electronic permittivity and the figures that grow with it may be too large. In our tests r²SCAN's ε∞ was 7% above measurement in GaAs, but 29% in Cu₂O, whose band edge has d states.", "Born charges in e, as means over directions: Cu +0.95 (principal values +0.83, +0.84 and +1.20), Hg +2.86 (principal values +2.04, +3.20 and +3.33), Si +2.46 (principal values +2.23, +2.28 and +2.86), Te −1.51 (principal values −2.54, −1.41 and −0.58), Se −2.10 (principal values −3.32, −1.53 and −1.45). For a shift and a field along c they are +0.83, +2.04, +2.23, −1.41 and −1.55.", "Static permittivity, with the ions free and the cell held: 23.5 along a, 18.7 along b and 13.7 along c, with a mean of 18.6. Of the 5.77 that the ions add to the mean permittivity, 2.45 comes from the vibration at 22 cm⁻¹ (kinetic energy 57% Hg, 22% Te and 15% Cu), 0.73 from that at 114 cm⁻¹ (52% Se, 33% Cu and 14% Hg) and 0.53 from that at 132 cm⁻¹ (42% Te, 35% Hg and 22% Cu). The polar vibrations' mean frequency, weighted by what each adds and taken over inverse squares, is 33 cm⁻¹.", "Optical vibrations at Γ, without the longitudinal shift, run from 22 to 383 cm⁻¹, and number 21. The lowest optical vibration's kinetic energy is 57% Hg, 22% Te and 15% Cu, and the highest one's 86% Si. With the field that a long polar wave brings, the highest frequency in any direction is 389 cm⁻¹.", "Spin–orbit coupling closes the gap in r²SCAN+rVV10, so these values, which leave it out, may be far off."]}, "run_times": {"this_property": ["r²SCAN+rVV10 finite-difference Γ-point phonons with their ground state (8 atoms, 200 k-points): 2.1 min on 16 vCPUs (AMD EPYC).", "r²SCAN DFPT permittivity and Born charges with their ground state (8 atoms, 200 k-points, further k-points of its own for the field's response): 84 s on 16 vCPUs (AMD EPYC).", "Together these used 56 vCPU-minutes."]}}